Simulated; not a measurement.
{"formula": "Mg6Pt2Au", "space_group": "Immm", "property": "orbital make-up of the electronic states", "method": {"name": "r²SCAN, with Löwdin's projections of the states", "program": "our DFT code", "known_error": "In our tests on 61 crystals, our DFT code and VASP agreed within 0.05 eV on a centre and 1 point on a share nine times in ten, but another choice of orbitals often changes a share by 10 to 60% of itself, and typically moves a centre by 0.1 eV, or by 0.3 for an early metal's d and 0.7 for a metal's p."}, "notes": ["Our DFT code projects the states on free atoms' orbitals, made orthogonal by Löwdin's method, and our own script averages over energy, so counts and shares are approximate.", "A shell's centre is the mean energy of the middle 80% of its filled states, over all its element's atoms, and its marks are the means around their 10% and 90% points. Its count includes its share of the bonds, so a formally empty shell has one too.", "Energies are from the Fermi level, and states are counted down to −12 eV. A shell may have gaps between its marks, so its centre is a mean and needn't be a level. Weight in a distant band can pull a mark far out, and the centre too.", "Densities of states are of both spins, and are converged to about 5%, except beside narrow peaks and in dips. Those at the Fermi level are averaged over about 0.1 eV, so beside a steep edge they take in its tail.", "These states are calculated without spin–orbit coupling, which would split Au 5d and Pt 5d."], "caution": "Some of these results are doubtful; see the notes after them.", "values": {"filled_shells": {"Pt 5d": {"electrons_per_atom": 9.6, "centre_eV": -3.3, "lower_mark_eV": -3.9, "upper_mark_eV": -2.7}, "Au 5d": {"electrons_per_atom": 9.9, "centre_eV": -5.27, "lower_mark_eV": -5.6, "upper_mark_eV": -4.8}}, "states_at_the_fermi_level_per_eV_per_atom": 0.3, "mean_states_per_eV_per_atom_in_ranges_from_the_fermi_level": {"−1.5 to 0 eV": 0.26, "−0.3 to 0 eV": 0.3, "0 to 0.3 eV": 0.36, "0 to 1.5 eV": 0.41}, "shares_at_the_fermi_level_percent": {"Pt 5d": 7, "Au 5d": 1, "the rest": 91}, "states_at_the_fermi_level_per_eV_per_atom_of_its_element": {"Pt 5d": 0.1, "Au 5d": 0.029}}, "structure": {"cell": {"a": 4.444, "b": 6.292, "c": 13.328}, "sites": [["Mg", "4g", 0, 0.2401, 0], ["Mg", "8l", 0, 0.2553, 0.3294], ["Pt", "4i", 0, 0, 0.1667], ["Au", "2c", 0.5, 0.5, 0]], "relaxed_in": "r²SCAN", "starting_structure": "a calculated one from the Alexandria database"}, "ground_state": {"method": "r²SCAN", "program": "our DFT code", "energy_above_hull_meV_per_atom": 75, "magnetic_order": "none"}, "notes_on_the_results": {"notes": ["Within 1.5 eV of the Fermi level the density of states, per eV and atom and averaged over about 0.1 eV, is highest (0.46) at +0.55 eV. Within 1.5 eV of the Fermi level it is lowest (0.19) at −1.25 eV.", "The rest of the states lies in shells that aren't named, such as most elements' outer s, or in no orbital, as between the atoms. At the Fermi level it is so large that the named shells are a poor description. Most metals' empty p shells aren't projected on, so their neighbours' counts and shares take in part of that weight."]}, "run_times": {"this_property": ["Our DFT code, r²SCAN single point with density of states (9 atoms, 9×9×9 k-mesh, 16×16×16 k-mesh for the density of states): 69 s on 16 vCPUs (Intel Xeon)."]}}